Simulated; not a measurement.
{"formula": "CrSiAsO", "space_group": "Pmc2_1", "property": "relaxed structure and formation energy", "method": {"name": "r²SCAN", "program": "dft", "known_error": "On compounds other than oxides and halides in our tests, it missed measured formation enthalpies by 0.06 eV per atom and volumes by 1.6% on average. Its competing phases and elements may have used any of our builds. Put on one zero, their energies agreed within 0.13 meV per atom in nine of ten, but about one magnetic run in fifty ended in another state."}, "notes": ["The hull is built from a list of measured and predicted phases of these elements, in the same method. Most of those were relaxed by a learned potential and then loosely by DFT, which in a few left the potential's cell as it was.", "In our tests the cohesive energies of 22 transition metals missed by 0.4 eV per atom on average, and a compound carries its elements' errors in proportion.", "A label such as Si1 counts that element's sites, in the structure's order.", "The crystal's relaxation began in space group Pmc2_1 with 8 atoms in the primitive cell, and didn't keep that symmetry.", "Its gap is called direct or indirect in the zone of the magnetic cell, which is twice as large as the crystal's primitive cell and folds its bands.", "r²SCAN can choose the wrong magnetic order, or give one to a crystal that really has none."], "caution": "Some of these results are doubtful; see the notes after them.", "values": {"formation_energy_eV_per_atom": -0.908, "energy_above_hull_meV_per_atom": 437, "cohesive_energy_eV_per_atom": 4.37, "band_gap_eV": 0.11, "gap_is_direct": false, "least_direct_gap_eV": 0.22, "density_g_per_cm3": 4.44, "volume_Å3_per_atom": 15.98, "magnetic_order": "antiferromagnetic", "kind_of_order_is_decided_in_this_method": false, "net_moment_μB_per_formula_unit": 0.0, "dimensions_of_bonding": 3, "is_polar": true, "nearest_neighbours_Å": {"Si–O": 1.63, "Cr–O": 1.98, "Si–As": 2.31}, "neighbours": {"Cr": "2 O at 1.98 and 2.04 Å (111° apart), 1 Si at 2.46 Å and 3 As (1 at 2.59, 1 at 2.64 and 1 at 2.72 Å)", "Si1": "2 As at 2.39 and 2.63 Å and 2 Cr at 2.46 Å [2 more As at 3.53 to 3.58 Å]", "Si2": "2 O at 1.63 Å (108° apart) and 2 As at 2.31 and 2.35 Å [SiO₂As₂ tetrahedron, angles 97 to 115°]", "As1": "2 Si at 2.39 and 2.63 Å and 4 Cr (2 at 2.64 and 2 at 2.72 Å)", "As2": "2 Si at 2.31 and 2.35 Å (107° apart) and 2 Cr at 2.59 Å", "O": "1 Si at 1.63 Å and 2 Cr at 1.98 and 2.04 Å"}, "shortest_distances_of_other_pairs_Å": {"Si–Si": 3.01, "Cr–Cr": 3.18}, "lowest_mixture_of_other_formulas": [{"formula": "CrAs", "space_group": "P6_3/mmc", "share_of_atoms": 0.417, "formation_energy_eV_per_atom": -0.404, "structure_is_from": "the Materials Project"}, {"formula": "SiO2", "space_group": "P3_221", "share_of_atoms": 0.375, "formation_energy_eV_per_atom": -3.021, "structure_is_from": "the Materials Project"}, {"formula": "CrSi2", "space_group": "I4/mmm", "share_of_atoms": 0.125, "formation_energy_eV_per_atom": -0.267, "structure_is_from": "the Materials Project"}, {"formula": "SiAs", "space_group": "Cmc2_1", "share_of_atoms": 0.083, "formation_energy_eV_per_atom": -0.124, "structure_is_by_analogy": true}], "energy_above_that_mixture_meV_per_atom": 437}, "structure": {"cell": {"a": 7.78, "b": 5.822, "c": 5.644}, "sites": [["Cr", "4c", 0.2299, 0.1257, 0.8036], ["Si", "2a", 0, 0.409, 0.7343], ["Si", "2b", 0.5, 0.2897, 0.3941], ["As", "2a", 0, 0.1908, 0.1419], ["As", "2b", 0.5, 0.3226, 0.9799], ["O", "4c", 0.3304, 0.1487, 0.4813]], "relaxed_in": "r²SCAN", "before_relaxation": {"source": "a calculated one from the Open Quantum Materials Database", "space_group": "Pmc2_1", "cell": {"a": 3.201, "b": 6.429, "c": 6.439}, "sites": [["Cr", "2a", 0, 0.1255, 0], ["Si", "2b", 0.5, 0.3131, 0.3941], ["As", "2b", 0.5, 0.34, 0.7643], ["O", "2a", 0, 0.2012, 0.3393]]}}, "notes_on_the_results": {"notes": ["A learned potential took the first steps in at least one of the crystal's relaxations, and DFT finished the one that gave this structure. No distortion of lower symmetry was looked for, except any that an order of spins or orbitals brings, so the crystal may be unstable against one.", "Through its 3 As and 2 O, Cr shares edges with 3 Cr, and corners with 3 Cr (Cr–As–Cr 108 to 126°) and 8 Si. Through its 2 As, Si1 shares corners with 8 Cr and 2 Si (Si–As–Si 74°). Through its 2 As and 2 O, Si2 shares corners with 8 Cr and 2 Si (Si–As–Si 107°).", "The formation energy is relative to antiferromagnetic bcc Cr, diamond Si, black As (not its usual form) and O₂ molecules.", "Another structure of this formula, one from OQMD in space group Pmc2_1 too but with its atoms arranged differently, lies 13 meV per atom below the crystal. That structure has a formation energy of −0.921 eV per atom and 18.4 Å³ per atom, and is listed with 8 atoms in its primitive cell. On its own mesh of k-points, that structure's gap is 0.3 eV in r²SCAN (a full calculation may find another magnetic order, and a gap that differs by about 1 eV).", "The CrSi₂ in the mixture lies 21 meV per atom below a measured form, which is in space group P6_422 (COD 1532201).", "The magnetic order is undecided, since the orders that were compared may have ended in different structures or states.", "Without a U, the gap in r²SCAN of a compound with moments on an open d shell can be several times too narrow."]}, "run_times": {"relaxation_and_ground_state": ["The learned potential PET-OMat, first guess at the structure, which DFT may not use (8 atoms): 9 s on 4 vCPUs (AMD EPYC).", "r²SCAN single point, 16 runs (8 atoms, spin-polarised): from 13 s (72 k-points) to 45 s (256 k-points, light settings) on 4 vCPUs (Intel Xeon), summing to 7.8 min.", "r²SCAN single point, 35 runs (spin-polarised): from 5 s (16 atoms, 128 k-points, light settings) to 64 s (32 atoms, 192 k-points) on 16 vCPUs, summing to 9.2 min.", "r²SCAN relaxation, 19 runs (spin-polarised): from 9 s (16 atoms, 160 k-points, 2 steps) to 3.6 min (32 atoms, 80 k-points, 15 steps) on 16 vCPUs, summing to 14 min.", "r²SCAN relaxation (8 atoms, 108 k-points, spin-polarised, 15 steps): 78 s on 4 vCPUs (Intel Xeon).", "r²SCAN single point, 16 runs (32 atoms, spin-polarised): from 39 s (36 k-points, light settings) to 4.8 min (196 k-points) on 4 vCPUs (Intel Xeon), summing to 37 min.", "r²SCAN single point, 3 runs (32 atoms, spin-polarised): from 2.3 min to 5.0 min (both of those: 432 k-points) on 16 vCPUs (Intel Xeon), summing to 12 min.", "r²SCAN relaxation, 2 runs (32 atoms, 80 k-points, spin-polarised): 1.9 min (7 steps) and 2.8 min (6 steps) on 16 vCPUs (Intel Xeon).", "r²SCAN relaxation (32 atoms, 40 k-points, spin-polarised, 3 steps): 2.2 min on 4 vCPUs (Intel Xeon).", "r²SCAN single point with band energies (32 atoms, 192 k-points, bands at 84 k-points, spin-polarised): 4.0 min on 16 vCPUs (Intel Xeon).", "r²SCAN single point with band energies (32 atoms, 192 k-points, bands at 25 k-points, spin-polarised): 4.9 min on 4 vCPUs (Intel Xeon).", "Together these used 15 vCPU-hours."]}}